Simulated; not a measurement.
{"pair": "Nb–Ta", "atomic_numbers": [41, 73], "series": ["Short-range repulsion between Nb and another atom", "Short-range repulsion between Ta and another atom"], "about": "The energy of two neutral atoms as they're pushed together, over that of the separate atoms in the same method. It sets how an ion scatters and slows in plasma etching, sputtering and implantation. Each value is that of the lowest electronic state found with the nuclei at rest. A real collision can be too fast to stay in that state, and can eject electrons, and in a solid the neighbours change the last few eV.", "method": "All-electron calculations in PySCF, spin-unrestricted, with scalar relativity (spin-free X2C), Gaussian nuclei, density fitting and no spin–orbit coupling. The basis is Dyall's uncontracted all-electron triple-zeta one, to which we added even-tempered diffuse functions, and d and f functions in its gaps. It has no counterpoise correction. Of the functionals, r²SCAN is the main one, and only ωB97M-V has a term for dispersion.", "search": "At each distance r²SCAN searched the spins and the numbers of filled σ, π, δ and φ orbitals, in the like double-zeta basis, with real orbitals and the symmetry C2v. It moved one electron at a time, tried the neighbouring distances' configurations and orbitals, and tried opposite spins on the two atoms. The other methods ranked up to twelve of its configurations within 2 eV of its lowest, in that basis. Its own lowest few and each of theirs were then run in the triple-zeta basis, where each method gives its lowest. They all start from r²SCAN's orbitals, so they can miss a state that it puts higher or lacks, as where Hartree–Fock would part the two spins further, or slide into another of the same symmetry. No solution's stability was tested, so one may be a saddle point, and too high. For each free atom, up to eight within 2 eV were run in every method. A d-block atom was also run from every high-spin filling of its s and d orbitals, and of their hybrids. Under about 100 eV, Hartree–Fock then made a like search of its own for the pair, and gives the lower of its two results. MP2 and CCSD(T) weren't run on that search's states.", "correlated_methods": "CCSD(T) is unrestricted MP2 in the triple-zeta basis, plus the difference between CCSD(T) and MP2 in the double-zeta one, without its highest empty orbitals. For the pair it's the lowest over the configurations that are lowest in r²SCAN, ωB97M-V or MP2. A run with an amplitude over 0.6 has broken down, and isn't counted, for the pair or for an atom. CCSD(T) also needs the same Hartree–Fock determinant in both bases. So under 100 eV it isn't given where a jump in the difference between their MP2 correlation energies suggests otherwise, as at about 0.2% of points. MP2 and CCSD(T) correlate the outer 40 of the 114 electrons, and are given only at distances where a gap still lies between those and the rest. In MP2 tests of four heavy pairs that freeze shallow shells, that raised the repulsion by up to 4% at 20 to 110 eV, and by up to 16% at a few eV.", "formulas": "ZBL, Kr–C and Molière aren't calculations of this pair. They're the general screened Coulomb formulas that simulators of sputtering and implantation use, with the last two on Firsov's screening length, as in SDTrimSP's manual (Mutzke et al., report IPP 2019-02).", "numerical_checks": "A sample of 89 pairs was searched again, about twice as widely. Atoms with open d shells are the hardest to search, and there is one such atom in 39 of those pairs, and two in 14. Of the sample's 1845 distances, the second search was over 0.05 eV lower at 5 (at worst by 0.08 eV, for Mg–La at 2.2 Å, or 4% of its energy of 2.11 eV), and the first at 4 (at worst by 0.12 eV, for Br–Zr at 2 Å, or 7.1% of its energy of -1.67 eV). At 24 test geometries of 12 pairs, a much finer grid, exact integrals on the same density, and dropping fewer nearly dependent functions each moved r²SCAN's repulsion by at most 0.004 eV, and at most 0.7%.", "lab_check": "This sort of pair hasn't been checked against measurements, which we have only for pairs of noble gases. Pairs of noble gases missed our check against 26 curves of 14 pairs, which were fitted to the scattering of fast beams between 1954 and 1974, and mostly come from one review (Leonas, Sov. Phys. Usp. 15, 266 (1973)). At the middles of those curves, from 0.4 to 78 eV, r²SCAN's closest approach is off by a mean 5.4% (the mark was 5%, the signed mean is +3.7% and the worst 13%), CCSD(T)'s by 5.4% and the ZBL formula's by 9.7%. In its changes between pairs, of a mean 0.61 Å, r²SCAN is off by 21% (the mark was a third), with the right sign in 219 of the 222 over 0.1 Å.", "doubts": ["All the methods lack spin–orbit coupling, which is strong in Ta. In rough tests of six pairs with W, Pt, Pb or Bi (smeared r²SCAN without spin, in the double-zeta basis), it raised the repulsion by 8 to 48% at 2 to 5 eV, and moved it by up to 5% near 35 eV, and by at most 0.6% over 200 eV. So the last few eV are probably too low, and the free atom's spin needn't be the real one's.", "Some of these results are doubtful; see the notes after them."], "free_atoms_in_r²SCAN": {"Nb": {"spin": 5, "highest_filled_level_eV": -3.62}, "Ta": {"spin": 3, "highest_filled_level_eV": -4.72}}, "energies_eV": [{"distance_Å": 0.35, "r²SCAN": 10045.1, "LDA": 10023.8, "PBE0": 10039.6, "ωB97M-V": 10044.6, "Hartree–Fock": 10051.0, "ZBL": 11031.0, "Kr–C": 9928.6, "Molière": 11356.4}, {"distance_Å": 0.4, "r²SCAN": 6886.7, "LDA": 6868.1, "PBE0": 6882.6, "ωB97M-V": 6886.7, "Hartree–Fock": 6894.7, "MP2": 6889.9, "CCSD(T)": 6892.2, "ZBL": 7582.8, "Kr–C": 6759.9, "Molière": 8088.7}, {"distance_Å": 0.45, "r²SCAN": 4830.2, "LDA": 4814.3, "PBE0": 4826.6, "ωB97M-V": 4829.6, "Hartree–Fock": 4837.2, "MP2": 4831.3, "CCSD(T)": 4833.4, "ZBL": 5360.6, "Kr–C": 4727.9, "Molière": 5882.2}, {"distance_Å": 0.5, "r²SCAN": 3402.6, "LDA": 3389.9, "PBE0": 3399.8, "ωB97M-V": 3402.0, "Hartree–Fock": 3406.8, "MP2": 3400.3, "CCSD(T)": 3402.8, "ZBL": 3876.4, "Kr–C": 3381.1, "Molière": 4343.4}, {"distance_Å": 0.6, "r²SCAN": 1782.4, "LDA": 1773.5, "PBE0": 1781.0, "ωB97M-V": 1782.3, "Hartree–Fock": 1786.3, "MP2": 1777.5, "CCSD(T)": 1780.7, "ZBL": 2136.6, "Kr–C": 1822.8, "Molière": 2446.4}, {"distance_Å": 0.7, "r²SCAN": 1010.4, "LDA": 1003.2, "PBE0": 1009.7, "ωB97M-V": 1010.8, "Hartree–Fock": 1016.0, "MP2": 1005.9, "CCSD(T)": 1009.4, "ZBL": 1241.5, "Kr–C": 1036.4, "Molière": 1420.4}, {"distance_Å": 0.8, "r²SCAN": 595.0, "LDA": 588.9, "PBE0": 594.7, "ωB97M-V": 595.6, "Hartree–Fock": 602.0, "MP2": 590.8, "CCSD(T)": 594.6, "ZBL": 750.3, "Kr–C": 612.1, "Molière": 842.4}, {"distance_Å": 0.9, "r²SCAN": 353.6, "LDA": 348.4, "PBE0": 353.5, "ωB97M-V": 354.2, "Hartree–Fock": 361.1, "MP2": 349.4, "CCSD(T)": 353.4, "ZBL": 467.9, "Kr–C": 371.6, "Molière": 507.7}, {"distance_Å": 1.0, "r²SCAN": 211.2, "LDA": 206.8, "PBE0": 211.2, "ωB97M-V": 211.9, "Hartree–Fock": 218.7, "MP2": 207.2, "CCSD(T)": 211.2, "ZBL": 299.6, "Kr–C": 230.1, "Molière": 309.8}, {"distance_Å": 1.1, "r²SCAN": 126.7, "LDA": 122.9, "PBE0": 126.8, "ωB97M-V": 127.4, "Hartree–Fock": 134.1, "MP2": 122.9, "CCSD(T)": 126.8, "ZBL": 196.3, "Kr–C": 144.7, "Molière": 191.0}, {"distance_Å": 1.2, "r²SCAN": 75.72, "LDA": 72.18, "PBE0": 75.78, "ωB97M-V": 76.3, "Hartree–Fock": 82.98, "MP2": 72.01, "CCSD(T)": 75.78, "ZBL": 131.3, "Kr–C": 92.03, "Molière": 118.7}, {"distance_Å": 1.3, "r²SCAN": 44.27, "LDA": 40.9, "PBE0": 44.29, "ωB97M-V": 44.8, "Hartree–Fock": 51.4, "MP2": 40.49, "CCSD(T)": 44.21, "ZBL": 89.46, "Kr–C": 59.06, "Molière": 74.28}, {"distance_Å": 1.4, "r²SCAN": 24.75, "LDA": 21.49, "PBE0": 24.73, "ωB97M-V": 25.23, "Hartree–Fock": 31.77, "MP2": 20.76, "CCSD(T)": 24.5, "ZBL": 62.01, "Kr–C": 38.17, "Molière": 46.77}, {"distance_Å": 1.5, "r²SCAN": 12.76, "LDA": 9.593, "PBE0": 12.74, "ωB97M-V": 13.23, "Hartree–Fock": 19.44, "MP2": 8.474, "CCSD(T)": 12.32, "ZBL": 43.66, "Kr–C": 24.82, "Molière": 29.6}, {"distance_Å": 1.6, "r²SCAN": 5.489, "LDA": 2.566, "PBE0": 5.589, "ωB97M-V": 6.156, "Hartree–Fock": 11.76, "MP2": 0.985, "CCSD(T)": 5.036, "ZBL": 31.16, "Kr–C": 16.22, "Molière": 18.81}, {"distance_Å": 1.8, "r²SCAN": -1.48, "LDA": -4.15, "PBE0": -1.252, "ωB97M-V": -0.572, "Hartree–Fock": 4.56, "MP2": -5.867, "ZBL": 16.46, "Kr–C": 7.011, "Molière": 7.688}, {"distance_Å": 2.0, "r²SCAN": -3.683, "LDA": -6.316, "PBE0": -3.403, "ωB97M-V": -2.687, "Hartree–Fock": 1.924, "MP2": -7.72, "CCSD(T)": -4.23, "ZBL": 9.038, "Kr–C": 3.07, "Molière": 3.181}], "closest_approach": {"about": "The turning point of a head-on collision with that energy in the centre-of-mass frame, by interpolating each method's energies.", "values": [{"energy_eV": 1, "distance_Å": {"r²SCAN": 1.701, "LDA": 1.632, "PBE0": 1.707, "ωB97M-V": 1.728, "MP2": 1.6, "ZBL": 2.812, "Kr–C": 2.276, "Molière": 2.266}, "formulas'_errors_in_%_of_r²SCAN's_distance": {"ZBL": 65.3, "Kr–C": 33.8, "Molière": 33.2}, "of_the_methods_but_Hartree–Fock": {"spread_in_%_of_r²SCAN's_distance": 7.6, "against_ZBL": "all stop the atoms closer together"}}, {"energy_eV": 3, "distance_Å": {"r²SCAN": 1.65, "LDA": 1.592, "PBE0": 1.653, "ωB97M-V": 1.668, "Hartree–Fock": 1.895, "MP2": 1.567, "ZBL": 2.394, "Kr–C": 2.006, "Molière": 2.013}, "formulas'_errors_in_%_of_r²SCAN's_distance": {"ZBL": 45.1, "Kr–C": 21.5, "Molière": 22.0}, "of_the_methods_but_Hartree–Fock": {"spread_in_%_of_r²SCAN's_distance": 6.1, "against_ZBL": "all stop the atoms closer together"}}, {"energy_eV": 10, "distance_Å": {"r²SCAN": 1.532, "LDA": 1.496, "PBE0": 1.532, "ωB97M-V": 1.539, "Hartree–Fock": 1.633, "MP2": 1.484, "CCSD(T)": 1.527, "ZBL": 1.965, "Kr–C": 1.715, "Molière": 1.741}, "formulas'_errors_in_%_of_r²SCAN's_distance": {"ZBL": 28.3, "Kr–C": 11.9, "Molière": 13.6}, "of_the_methods_but_Hartree–Fock": {"spread_in_%_of_r²SCAN's_distance": 3.6, "against_ZBL": "all stop the atoms closer together"}}, {"energy_eV": 30, "distance_Å": {"r²SCAN": 1.368, "LDA": 1.35, "PBE0": 1.368, "ωB97M-V": 1.371, "Hartree–Fock": 1.412, "MP2": 1.347, "CCSD(T)": 1.367, "ZBL": 1.612, "Kr–C": 1.456, "Molière": 1.497}, "formulas'_errors_in_%_of_r²SCAN's_distance": {"ZBL": 17.8, "Kr–C": 6.4, "Molière": 9.4}, "of_the_methods_but_Hartree–Fock": {"spread_in_%_of_r²SCAN's_distance": 1.7, "against_ZBL": "all stop the atoms closer together"}}, {"energy_eV": 100, "distance_Å": {"r²SCAN": 1.146, "LDA": 1.139, "PBE0": 1.146, "ωB97M-V": 1.147, "Hartree–Fock": 1.161, "MP2": 1.139, "CCSD(T)": 1.146, "ZBL": 1.27, "Kr–C": 1.181, "Molière": 1.236}, "formulas'_errors_in_%_of_r²SCAN's_distance": {"ZBL": 10.8, "Kr–C": 3.1, "Molière": 7.9}, "of_the_methods_but_Hartree–Fock": {"spread_in_%_of_r²SCAN's_distance": 0.7, "against_ZBL": "all stop the atoms closer together"}}, {"energy_eV": 300, "distance_Å": {"r²SCAN": 0.932, "LDA": 0.929, "PBE0": 0.932, "ωB97M-V": 0.932, "Hartree–Fock": 0.937, "MP2": 0.929, "CCSD(T)": 0.932, "ZBL": 1.0, "Kr–C": 0.944, "Molière": 1.007}, "formulas'_errors_in_%_of_r²SCAN's_distance": {"ZBL": 7.3, "Kr–C": 1.3, "Molière": 8.0}, "of_the_methods_but_Hartree–Fock": {"spread_in_%_of_r²SCAN's_distance": 0.4, "against_ZBL": "all stop the atoms closer together"}}, {"energy_eV": 1000, "distance_Å": {"r²SCAN": 0.702, "LDA": 0.701, "PBE0": 0.702, "ωB97M-V": 0.702, "Hartree–Fock": 0.703, "MP2": 0.701, "CCSD(T)": 0.702, "ZBL": 0.742, "Kr–C": 0.707, "Molière": 0.767}, "formulas'_errors_in_%_of_r²SCAN's_distance": {"ZBL": 5.7, "Kr–C": 0.7, "Molière": 9.2}, "of_the_methods_but_Hartree–Fock": {"spread_in_%_of_r²SCAN's_distance": 0.2, "against_ZBL": "all stop the atoms closer together"}}, {"energy_eV": 3000, "distance_Å": {"r²SCAN": 0.519, "LDA": 0.518, "PBE0": 0.518, "ωB97M-V": 0.519, "Hartree–Fock": 0.519, "MP2": 0.518, "CCSD(T)": 0.519, "ZBL": 0.542, "Kr–C": 0.519, "Molière": 0.564}, "formulas'_errors_in_%_of_r²SCAN's_distance": {"ZBL": 4.5, "Kr–C": 0.0, "Molière": 8.7}, "of_the_methods_but_Hartree–Fock": {"spread_in_%_of_r²SCAN's_distance": 0.1, "against_ZBL": "all stop the atoms closer together"}}]}, "momentum_transfer_cross_section": {"about": "The classical scattering integral of 1 − cos θ over the impact area, at that energy in the centre-of-mass frame, by our own quadrature. A calculated curve counts only where it's positive, so the pair's attraction is left out. The nuclear stopping is the energy that the moving atom loses to one at rest, integrated over the impact area, and so is that area times half its loss in a head-on collision. It's for the elements' mean masses, and leaves out electronic stopping.", "values": [{"energy_eV": 100, "area_Å²": {"r²SCAN": 4.66, "LDA": 4.59, "PBE0": 4.66, "ωB97M-V": 4.66, "MP2": 4.6, "CCSD(T)": 4.66, "ZBL": 5.83, "Kr–C": 4.97, "Molière": 5.37}, "formulas'_errors_in_%_of_r²SCAN's_area": {"ZBL": 25.3, "Kr–C": 6.7, "Molière": 15.4}, "nuclear_stopping": {"Nb on Ta": {"energy_in_the_laboratory_eV": 151, "eV_Å²": {"r²SCAN": 316.0, "ZBL": 396.0}}, "Ta on Nb": {"energy_in_the_laboratory_eV": 295, "eV_Å²": {"r²SCAN": 616.0, "ZBL": 771.0}}}}, {"energy_eV": 300, "area_Å²": {"r²SCAN": 3.16, "LDA": 3.14, "PBE0": 3.16, "ωB97M-V": 3.16, "MP2": 3.15, "CCSD(T)": 3.16, "ZBL": 3.68, "Kr–C": 3.26, "Molière": 3.65}, "formulas'_errors_in_%_of_r²SCAN's_area": {"ZBL": 16.4, "Kr–C": 3.1, "Molière": 15.5}, "nuclear_stopping": {"Nb on Ta": {"energy_in_the_laboratory_eV": 454, "eV_Å²": {"r²SCAN": 643.0, "ZBL": 749.0}}, "Ta on Nb": {"energy_in_the_laboratory_eV": 884, "eV_Å²": {"r²SCAN": 1250.0, "ZBL": 1460.0}}}}, {"energy_eV": 1000, "area_Å²": {"r²SCAN": 1.87, "LDA": 1.86, "PBE0": 1.87, "ωB97M-V": 1.87, "MP2": 1.87, "CCSD(T)": 1.87, "ZBL": 2.09, "Kr–C": 1.89, "Molière": 2.2}, "formulas'_errors_in_%_of_r²SCAN's_area": {"ZBL": 11.7, "Kr–C": 1.0, "Molière": 17.7}, "nuclear_stopping": {"Nb on Ta": {"energy_in_the_laboratory_eV": 1513, "eV_Å²": {"r²SCAN": 1270.0, "ZBL": 1420.0}}, "Ta on Nb": {"energy_in_the_laboratory_eV": 2948, "eV_Å²": {"r²SCAN": 2470.0, "ZBL": 2760.0}}}}, {"energy_eV": 3000, "area_Å²": {"r²SCAN": 1.05, "LDA": 1.05, "PBE0": 1.05, "ωB97M-V": 1.05, "MP2": 1.05, "CCSD(T)": 1.05, "ZBL": 1.16, "Kr–C": 1.06, "Molière": 1.25}, "formulas'_errors_in_%_of_r²SCAN's_area": {"ZBL": 10.3, "Kr–C": 0.7, "Molière": 19.5}, "nuclear_stopping": {"Nb on Ta": {"energy_in_the_laboratory_eV": 4540, "eV_Å²": {"r²SCAN": 2130.0, "ZBL": 2350.0}}, "Ta on Nb": {"energy_in_the_laboratory_eV": 8843, "eV_Å²": {"r²SCAN": 4150.0, "ZBL": 4580.0}}}}]}, "electronic_states": {"about": "In r²SCAN. The screening is the energy as a share of the bare nuclei's repulsion. The spin is the excess of electrons with one spin over those with the other, or 2S. Where S² is well over S(S + 1), the determinant mixes several spin states, and its spin needn't be the true ground state's. Other methods' spins are given where their lowest configuration's differs. A dipole is positive if the second atom's end is. The next configuration's energy is over the lowest's, and is given only where one that was run lies within 1 eV. It has to differ in its numbers of σ, π, δ or φ electrons, or of doubly filled orbitals.", "values": [{"distance_Å": 0.35, "screening": 0.0816, "electrons": "40 σ, 47 π, 23 δ, 4 φ", "spin": 2, "S²": 2.01, "highest_filled_level_eV": -4.05, "dipole_D": -1.26, "spin_in_other_methods": {"Hartree–Fock": 4}, "next_configuration_eV": 0.2, "starts_tried": 25}, {"distance_Å": 0.4, "screening": 0.0639, "electrons": "40 σ, 48 π, 22 δ, 4 φ", "spin": 2, "S²": 2.02, "highest_filled_level_eV": -2.25, "dipole_D": 0.13, "next_configuration_eV": 0.16, "starts_tried": 20}, {"distance_Å": 0.45, "screening": 0.0504, "electrons": "42 σ, 48 π, 20 δ, 4 φ", "spin": 0, "S²": 0.0, "highest_filled_level_eV": -3.53, "dipole_D": -4.71, "starts_tried": 15}, {"distance_Å": 0.5, "screening": 0.0395, "electrons": "42 σ, 48 π, 20 δ, 4 φ", "spin": 0, "S²": 0.0, "highest_filled_level_eV": -4.32, "dipole_D": -1.1, "starts_tried": 7}, {"distance_Å": 0.6, "screening": 0.0248, "electrons": "42 σ, 48 π, 20 δ, 4 φ", "spin": 0, "S²": 0.0, "highest_filled_level_eV": -4.25, "dipole_D": 1.15, "starts_tried": 5}, {"distance_Å": 0.7, "screening": 0.0164, "electrons": "42 σ, 48 π, 20 δ, 4 φ", "spin": 0, "S²": 0.0, "highest_filled_level_eV": -4.45, "dipole_D": 0.88, "starts_tried": 5}, {"distance_Å": 0.8, "screening": 0.011, "electrons": "42 σ, 48 π, 20 δ, 4 φ", "spin": 0, "S²": 0.0, "highest_filled_level_eV": -5.05, "dipole_D": 0.22, "starts_tried": 5}, {"distance_Å": 0.9, "screening": 0.00738, "electrons": "42 σ, 48 π, 20 δ, 4 φ", "spin": 0, "S²": 0.0, "highest_filled_level_eV": -5.82, "dipole_D": -0.24, "starts_tried": 5}, {"distance_Å": 1.0, "screening": 0.0049, "electrons": "42 σ, 48 π, 20 δ, 4 φ", "spin": 0, "S²": 0.0, "highest_filled_level_eV": -5.32, "dipole_D": -0.44, "starts_tried": 5}, {"distance_Å": 1.1, "screening": 0.00323, "electrons": "42 σ, 48 π, 20 δ, 4 φ", "spin": 0, "S²": 0.0, "highest_filled_level_eV": -5.05, "dipole_D": -0.43, "starts_tried": 5}, {"distance_Å": 1.2, "screening": 0.00211, "electrons": "42 σ, 48 π, 20 δ, 4 φ", "spin": 0, "S²": 0.0, "highest_filled_level_eV": -4.9, "dipole_D": -0.32, "starts_tried": 21}, {"distance_Å": 1.3, "screening": 0.00134, "electrons": "42 σ, 48 π, 20 δ, 4 φ", "spin": 0, "S²": 0.0, "highest_filled_level_eV": -3.97, "dipole_D": -0.18, "starts_tried": 30}, {"distance_Å": 1.4, "screening": 0.000804, "electrons": "42 σ, 48 π, 20 δ, 4 φ", "spin": 0, "S²": 0.0, "highest_filled_level_eV": -3.34, "dipole_D": -0.06, "starts_tried": 30}, {"distance_Å": 1.5, "screening": 0.000444, "electrons": "42 σ, 48 π, 20 δ, 4 φ", "spin": 0, "S²": 0.0, "highest_filled_level_eV": -2.95, "dipole_D": 0.02, "spin_in_other_methods": {"Hartree–Fock": 2}, "next_configuration_eV": 0.52, "starts_tried": 31}, {"distance_Å": 1.6, "screening": 0.000204, "electrons": "43 σ, 48 π, 19 δ, 4 φ", "spin": 2, "S²": 2.0, "highest_filled_level_eV": -3.56, "dipole_D": -2.2, "spin_in_other_methods": {"LDA": 0, "ωB97M-V": 0, "MP2": 0, "CCSD(T)": 0}, "next_configuration_eV": 0.17, "starts_tried": 38}, {"distance_Å": 1.8, "screening": -6.18e-05, "electrons": "43 σ, 48 π, 19 δ, 4 φ", "spin": 2, "S²": 2.01, "highest_filled_level_eV": -3.4, "dipole_D": -1.98, "spin_in_other_methods": {"Hartree–Fock": 0, "MP2": 0}, "next_configuration_eV": 0.17, "starts_tried": 38}, {"distance_Å": 2.0, "screening": -0.000171, "electrons": "44 σ, 48 π, 18 δ, 4 φ", "spin": 0, "S²": 1.01, "highest_filled_level_eV": -4.04, "dipole_D": -1.98, "spin_in_other_methods": {"LDA": 2, "PBE0": 2, "ωB97M-V": 2}, "next_configuration_eV": 0.4, "starts_tried": 37}]}, "convergence_with_the_basis": [{"distance_Å": 0.5, "r²SCAN_eV": {"double_zeta": 3424.5, "triple_zeta": 3402.6, "quadruple_zeta": 3396.0}, "triple_over_quadruple_in_%": 0.2}, {"distance_Å": 0.9, "r²SCAN_eV": {"double_zeta": 357.2, "triple_zeta": 353.6, "quadruple_zeta": 350.7}, "triple_over_quadruple_in_%": 0.8}, {"distance_Å": 1.4, "r²SCAN_eV": {"double_zeta": 25.06, "triple_zeta": 24.75, "quadruple_zeta": 24.24}, "triple_over_quadruple_in_%": 2.1}, {"distance_Å": 1.6, "r²SCAN_eV": {"double_zeta": 5.674, "triple_zeta": 5.489, "quadruple_zeta": 5.308}, "triple_over_quadruple_in_%": 3.4}], "against_VASP": {"about": "How close VASP's PAW files can come. These are other runs than those above: r²SCAN without spin and with Fermi smearing of 0.3 eV, for the pair and its atoms, so that both codes treat spin and occupations alike. The values are free energies. VASP had its PBE-made files, a cubic box of 11 Å and the stated cutoff. Its error is against PySCF with all electrons, and includes those of its frozen cores, its overlapping spheres, its cutoff and its box, and that of PySCF's basis. The box's reached 3.5% in tests with Cs, at 3 eV. VASP's error is given as a percentage only where the all-electron repulsion is over 3 eV. A null is a run that didn't converge or finish, as VASP's may not where its spheres overlap far.", "values": [{"distance_Å": 1.1, "all_electrons_eV": 123.9, "VASP_eV": {"Nb_pv and Ta at 400 eV": 57.03, "Nb_sv and Ta_pv at 400 eV": 119.0, "Nb_sv_GW and Ta_sv_GW at 900 eV": 130.8}, "error_in_%": {"Nb_pv and Ta at 400 eV": -54.0, "Nb_sv and Ta_pv at 400 eV": -3.9, "Nb_sv_GW and Ta_sv_GW at 900 eV": 5.6}}, {"distance_Å": 1.2, "all_electrons_eV": 72.86, "VASP_eV": {"Nb_pv and Ta at 400 eV": 33.43, "Nb_sv and Ta_pv at 400 eV": 74.99, "Nb_sv_GW and Ta_sv_GW at 900 eV": 78.98}, "error_in_%": {"Nb_pv and Ta at 400 eV": -54.1, "Nb_sv and Ta_pv at 400 eV": 2.9, "Nb_sv_GW and Ta_sv_GW at 900 eV": 8.4}}, {"distance_Å": 1.3, "all_electrons_eV": 41.4, "VASP_eV": {"Nb_pv and Ta at 400 eV": 17.96, "Nb_sv and Ta_pv at 400 eV": 43.8, "Nb_sv_GW and Ta_sv_GW at 900 eV": 45.32}, "error_in_%": {"Nb_pv and Ta at 400 eV": -56.6, "Nb_sv and Ta_pv at 400 eV": 5.8, "Nb_sv_GW and Ta_sv_GW at 900 eV": 9.5}}, {"distance_Å": 1.4, "all_electrons_eV": 21.8, "VASP_eV": {"Nb_pv and Ta at 400 eV": 7.972, "Nb_sv and Ta_pv at 400 eV": 23.08, "Nb_sv_GW and Ta_sv_GW at 900 eV": 23.93}, "error_in_%": {"Nb_pv and Ta at 400 eV": -63.4, "Nb_sv and Ta_pv at 400 eV": 5.8, "Nb_sv_GW and Ta_sv_GW at 900 eV": 9.8}}, {"distance_Å": 1.5, "all_electrons_eV": 9.649, "VASP_eV": {"Nb_pv and Ta at 400 eV": 1.665, "Nb_sv and Ta_pv at 400 eV": 10.14, "Nb_sv_GW and Ta_sv_GW at 900 eV": 10.71}, "error_in_%": {"Nb_pv and Ta at 400 eV": -82.7, "Nb_sv and Ta_pv at 400 eV": 5.1, "Nb_sv_GW and Ta_sv_GW at 900 eV": 11.0}}, {"distance_Å": 1.6, "all_electrons_eV": 2.251, "VASP_eV": {"Nb_pv and Ta at 400 eV": -2.206, "Nb_sv and Ta_pv at 400 eV": 2.435, "Nb_sv_GW and Ta_sv_GW at 900 eV": 2.777}}, {"distance_Å": 1.8, "all_electrons_eV": -4.656, "VASP_eV": {"Nb_pv and Ta at 400 eV": -5.839, "Nb_sv and Ta_pv at 400 eV": -4.54, "Nb_sv_GW and Ta_sv_GW at 900 eV": -4.525}}, {"distance_Å": 2.0, "all_electrons_eV": -6.727, "VASP_eV": {"Nb_pv and Ta at 400 eV": -6.956, "Nb_sv and Ta_pv at 400 eV": -6.664, "Nb_sv_GW and Ta_sv_GW at 900 eV": -6.712}}, {"distance_Å": 2.2, "all_electrons_eV": -6.745, "VASP_eV": {"Nb_pv and Ta at 400 eV": -6.764, "Nb_sv and Ta_pv at 400 eV": -6.718, "Nb_sv_GW and Ta_sv_GW at 900 eV": -6.746}}, {"distance_Å": 2.4, "all_electrons_eV": -5.908, "VASP_eV": {"Nb_pv and Ta at 400 eV": -5.884, "Nb_sv and Ta_pv at 400 eV": -5.884, "Nb_sv_GW and Ta_sv_GW at 900 eV": -5.9}}]}, "notes_on_the_results": {"doubts": ["CCSD(T) isn't given at 1.8 Å, where it probably missed its lowest state.", "At 2 Å a coupled-cluster amplitude is over 0.25, so one determinant describes the pair poorly, and MP2 and CCSD(T) are less sure there.", "At 1.4, 1.5, 1.6, 2 Å MP2 is over 1.5 eV and over 10% from CCSD(T), so its second order isn't enough there."]}, "run_times": ["a free atom's levels in PySCF, in r²SCAN and then Hartree–Fock, to choose its frozen core, 2 runs (1 atoms): 13 to 37 s each on 16 vCPUs (AMD EPYC).", "all-electron runs of a free atom in PySCF: a search of its configurations in r²SCAN, and then LDA, PBE0, ωB97M-V, Hartree–Fock, MP2 and CCSD(T), 2 runs (1 atoms): 170 to 904 s each on 16 vCPUs (AMD EPYC).", "all-electron runs of the pair at each distance in PySCF: a search of its configurations in r²SCAN, and then LDA, PBE0, ωB97M-V, Hartree–Fock, MP2 and CCSD(T) (2 atoms): 18,978 s on 32 vCPUs (AMD EPYC).", "a search of the pair's configurations, in all-electron Hartree–Fock in PySCF (2 atoms): 10,346 s on 32 vCPUs (AMD EPYC).", "all-electron runs of a free atom in PySCF, from each high-spin filling of its s and d orbitals: r²SCAN, LDA, PBE0, ωB97M-V, Hartree–Fock, MP2 and CCSD(T), 2 runs (1 atoms): 182 to 294 s each on 16 vCPUs (AMD EPYC).", "all-electron r²SCAN single points without spin in PySCF, of the pair and its atoms (2 atoms): 338 s on 16 vCPUs (AMD EPYC)."]}